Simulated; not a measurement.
{"formula": "Hf5Te4", "space_group": "I4/m", "property": "Bader charges", "method": {"name": "r²SCAN, with Bader's analysis of the density", "program": "our DFT code", "known_error": "In our tests on over 100 crystals, our DFT code's and VASP's mean charges of an element differed by 0.01 e in the median, and by about 0.3 e at most, in perchlorates, where our DFT code's match a calculation with all the electrons."}, "notes": ["Sites are numbered by element in the order of the structure's list, and are given only where an element's atoms differ by 0.05 e or more.", "A Bader charge is not an oxidation state: in a salt it's usually smaller, and in an alloy it also counts how the atoms share the space.", "Our own script averages the atoms' charges, and gives any maximum of the density on a bond between two like atoms of a non-metal or metalloid to those atoms.", "Electrons between the atoms, as in an electride, count as an atom's unless the density has a maximum there.", "The values leave out spin–orbit coupling."], "structure": {"cell": {"a": 10.713, "c": 3.798}, "sites": [["Hf", "2a", 0, 0, 0], ["Hf", "8h", 0.3105, 0.3689, 0], ["Te", "8h", 0.0523, 0.2836, 0]], "relaxed_in": "r²SCAN", "starting_structure": "a calculated one from the Materials Project"}, "values": {"mean_charges_e": {"Hf": 0.99, "Te": -1.24}, "charges_of_unlike_sites_e": {"Hf1": 0.65, "Hf2": 1.08}, "mean_basin_volumes_Å3": {"Hf": 17.4, "Te": 32.7}}, "ground_state": {"method": "r²SCAN", "program": "our DFT code", "energy_above_hull_meV_per_atom": 27, "magnetic_order": "none"}, "run_times": {"this_property": ["Our DFT code, r²SCAN single point with Bader charges (9 atoms, 648 k-points): 22 s on 16 vCPUs (AMD EPYC)."]}}